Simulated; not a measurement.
{"formula": "Pt2VGe", "space_group": "Pmma", "property": "relaxed structure and formation energy", "method": {"name": "r²SCAN", "program": "our DFT code", "known_error": "On magnetic metals in our tests, it missed measured formation enthalpies by 0.08 eV per atom and volumes by 2% on average. Its competing phases and elements may have used any of our builds. Put on one zero, their energies agreed within 0.13 meV per atom in nine of ten, but about one magnetic run in fifty ended in another state."}, "notes": ["A learned potential took the relaxation's first steps, and DFT finished it. No distortion of lower symmetry was looked for, except any that an order of spins or orbitals brings, so the crystal may be unstable against one.", "The values with spin–orbit coupling rest on a further run, with no atom moved and the spins started along c. All the others leave it out. In our tests on six compounds, our DFT code and VASP differed by 0.01 eV per atom on average in the coupling's effect on the formation energy.", "The hull is built from a list of measured and predicted phases of these elements, in the same method. Most of those were relaxed by a learned potential and then loosely by DFT, which in a few left the potential's cell as it was.", "In our tests the cohesive energies of 22 transition metals missed by 0.4 eV per atom on average, and a compound carries its elements' errors in proportion.", "The states at the Fermi level are averaged over about 0.1 eV.", "The formation energy is relative to fcc Pt, bcc V and diamond Ge.", "Our list of phases has no other structure of this formula, so none was compared."], "caution": "Some of these results are doubtful; see the notes after them.", "values": {"formation_energy_eV_per_atom": -0.514, "energy_above_hull_meV_per_atom": 61, "cohesive_energy_eV_per_atom": 5.49, "band_gap_eV": 0.0, "states_at_fermi_level_per_eV_per_atom": 0.53, "unenhanced_sommerfeld_coefficient_mJ_per_K2_per_mol_of_atoms": 1.26, "density_g_per_cm3": 13.82, "volume_Å3_per_atom": 15.43, "magnetic_order": "antiferromagnetic", "kind_of_order_is_decided_in_this_method": true, "net_moment_μB_per_formula_unit": 0.0, "formation_energy_with_spin_orbit_eV_per_atom": -0.493, "band_gap_with_spin_orbit_eV": 0.0, "states_at_fermi_level_with_spin_orbit_per_eV_per_atom": 0.54, "dimensions_of_bonding": 3, "is_polar": false, "nearest_neighbours_Å": {"Pt–Ge": 2.51, "V–Ge": 2.63}, "neighbours": {"Pt": "2 Ge at 2.51 and 2.58 Å, 4 V (2 at 2.69 and 2 at 2.75 Å) and 4 Pt (1 at 2.76, 2 at 2.80 and 1 at 2.82 Å)", "V": "2 Ge at 2.63 Å, 8 Pt (4 at 2.69 and 4 at 2.75 Å) and 2 V at 2.80 Å", "Ge": "4 Pt (2 at 2.51 and 2 at 2.58 Å), 2 V at 2.63 Å and 2 Ge at 2.80 Å"}, "lowest_mixture_of_other_formulas": [{"formula": "PtGe", "space_group": "Pnma", "share_of_atoms": 0.5, "formation_energy_eV_per_atom": -0.471, "structure_is_from": "the Materials Project"}, {"formula": "VPt", "space_group": "Pmma", "share_of_atoms": 0.5, "formation_energy_eV_per_atom": -0.678, "structure_is_from": "the Materials Project"}], "energy_above_that_mixture_meV_per_atom": 61}, "structure": {"cell": {"a": 7.16, "b": 2.804, "c": 6.147}, "sites": [["Pt", "4i", 0.0572, 0, 0.2194], ["V", "2f", 0.25, 0.5, 0.922], ["Ge", "2e", 0.25, 0, 0.5601]], "relaxed_in": "r²SCAN", "before_relaxation": {"source": "a calculated one from the Alexandria database", "space_group": "Pmma", "cell": {"a": 7.175, "b": 2.807, "c": 6.191}, "sites": [["Pt", "4i", 0.0577, 0, 0.2146], ["V", "2f", 0.25, 0.5, 0.917], ["Ge", "2e", 0.25, 0, 0.5595]]}}, "notes_on_the_results": {"notes": ["Only some starts reach its moments, and DFT often gives such a metal moments that the real one lacks, so this one's may not be real."]}, "run_times": {"relaxation_and_ground_state": ["The learned potential PET-OMat, first guess at the structure, which DFT may not use (8 atoms): 11 s on 4 vCPUs (Intel Xeon).", "Our DFT code, r²SCAN single point, 13 runs (8 atoms): from 8 s (384 k-points, light settings) to 31 s (400 k-points, spin-polarised, light settings) on 4 vCPUs (AMD EPYC), summing to 3.4 min.", "Our DFT code, r²SCAN single point, 12 runs (spin-polarised): from 11 s (16 atoms, 200 k-points, light settings) to 39 s (32 atoms, 96 k-points, light settings) on 16 vCPUs (AMD EPYC), summing to 3.5 min.", "Our DFT code, r²SCAN relaxation, 6 runs: from 8 s (8 atoms, 320 k-points, 5 steps) to 71 s (32 atoms, 80 k-points, spin-polarised, 6 steps) on 16 vCPUs, summing to 2.8 min.", "Our DFT code, r²SCAN single point with band energies (16 atoms, 384 k-points, bands at 172 k-points, spin-polarised): 54 s on 16 vCPUs (AMD EPYC).", "Our DFT code, r²SCAN single point with density of states (16 atoms, 90 k-points, 720-point k-mesh for the density of states, spin-polarised): 27 s on 16 vCPUs (AMD EPYC).", "Our DFT code, r²SCAN+SOC single point with density of states (16 atoms, 90 k-points, 720-point k-mesh for the density of states): 83 s on 16 vCPUs (AMD EPYC).", "Together these used 2.7 vCPU-hours."]}}